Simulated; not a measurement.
{"material": "amorphous Ga₁₇In₆Te₇₇", "family": "selector and phase-change alloys", "design": {"base": "Te", "second": "In", "second_percent": 6, "third": "Ga", "third_percent": 17, "fourth": null, "fourth_percent": 0}, "nominal_atomic_percent": {"Ga": 17.0, "In": 6.0, "Te": 77.0}, "method": "A learned potential (a NEP) made 4 melts of about 100 atoms at 1400 K. The DFT code then cooled them on r²SCAN+rVV10's own forces, from 1200 to 300 K at 14 K/ps under 0.3 GPa, at Γ, with large-core PAW datasets, a cutoff of 300 eV, a smearing of 0.15 eV, steps of 12 fs and a loose convergence of the electrons. It then relaxed the atoms and the volume at 0 K, with its usual datasets. The load was chosen to bring six trial glasses near their measured densities when a learned potential cooled them. So fast a quench leaves more disorder than a real glass has, and the composition may really crystallise or unmix. The DFT code calculated the cells in r²SCAN+rVV10 at Γ, without spin. A cell counts as relaxed if no force is over 0.15 eV/Å. A learned potential proposes how the ions follow a strain or a field, and directions in which it slides are pinned. That can leave one cell's modulus a fifth too high. The moduli are Voigt's averages, an upper bound. Neighbours are counted within 0.4 Å of the sum of their covalent radii but not across four-membered rings, and their means are over the atoms. The mean bond length averages each kind of bond's median. The formation energy is from the elements' crystals, in the same build and at the same cutoff but on their own k-meshes, with no correction. The electrons' responses are plain r²SCAN's. ε∞ and the Born charges are by perturbation theory, on a shifted 2×2×2 mesh. The spectrum is the DFT code's, of independent electrons on a 2×2×2 mesh, with the empty bands raised by HSE06's shift. Tauc's line is fitted where α is 100,000 to 400,000 per cm. The index is at 1550 nm, from that spectrum alone. The index leaves out the defects' absorption, below the Tauc gap or under 0.25 eV in r²SCAN. From that cut up to the foot of the range of Tauc's fit, or to 0.2 eV above the cut if that is higher, ε₂ is capped by a curve of Tauc's form, (1 − cut/E)², which is scaled to meet the spectrum there, so that ε₂ falls to zero with no step. That shape is a choice. The index's standard error holds the cut and the cap still. A nearly gapless cell's index can be a fifth from the others'. The gap between a cell's HSE06 levels is left out where its gap at Γ in r²SCAN+rVV10 is under 0.25 eV, as such a cell may have a lower state with spin. In plain r²SCAN the mean gap of the cells whose HSE06 gaps are given is 0.60 eV at Γ, but 0.50 eV on the spectrum's mesh, so a gap at Γ can overstate a cell's band gap.", "check_against_measurements": "None of these values has been checked against measurements.", "density_g_per_cm3": {"mean": 5.516, "standard_error": 0.032, "cells": 4}, "youngs_modulus_gpa": null, "refractive_index": {"mean": 3.898, "standard_error": 0.099, "cells": 4}, "static_dielectric_constant": {"mean": 28.923, "standard_error": 2.052, "cells": 2}, "tauc_gap_ev": {"mean": 0.816, "standard_error": 0.09, "cells": 4}, "mean_coordination": {"mean": 2.825, "standard_error": 0.011, "cells": 4}, "mean_bond_length_angstrom": {"mean": 2.752, "standard_error": 0.009, "cells": 4}, "formation_energy_ev_per_atom": {"mean": -0.127, "standard_error": 0.002, "cells": 4}, "reuss_lower_bound_on_youngs_modulus_gpa": null, "neighbours": {"Ga": {"Ga": {"number": 0.029, "median_distance_angstrom": 2.483}, "Te": {"number": 3.971, "median_distance_angstrom": 2.647}}, "In": {"Te": {"number": 4.167, "median_distance_angstrom": 2.836}}, "Te": {"Ga": {"number": 0.877, "median_distance_angstrom": 2.647}, "In": {"number": 0.325, "median_distance_angstrom": 2.836}, "Te": {"number": 1.26, "median_distance_angstrom": 2.855}}}, "spectrum": {"note": "Near and below the gap it includes the defect states that so fast a quench leaves. There one cell's transition can dominate, and so coarse a mesh can exaggerate it.", "photon_energy_ev": [0.3, 0.8, 1.3, 1.8, 2.3, 2.8, 3.3, 3.8], "epsilon_2": [0.0, 1.848, 5.544, 11.084, 14.713, 14.657, 13.003, 10.351]}, "each_cells_hse06_gap_between_levels_at_gamma_ev": [0.578, 1.063, 0.965, null], "hse06_shift_of_the_spectrum_ev": 0.323, "each_cells_refractive_index": [4.026, 3.845, 4.074, 3.63], "notes_on_the_results": {"why_null": "Values of youngs_modulus_gpa and reuss_lower_bound_on_youngs_modulus_gpa that aren't known to be sound are left out.", "remarks": ["Cell 1 gave no response to a field. Its gap in r²SCAN is under 0.25 eV, at Γ or on a 2×2×2 mesh, which is too narrow for a response to a field.", "Cell 4 gave no response to a field. Its gap in r²SCAN is under 0.25 eV, at Γ or on a 2×2×2 mesh, which is too narrow for a response to a field.", "HSE06's highest filled and lowest empty levels at Γ may be a defect's.", "HSE06's shift is how much further apart it puts the six levels on each side of the gap, on average, than r²SCAN does.", "Tauc's line is fitted to the cells' mean r²SCAN spectrum of independent electrons, raised by HSE06's shift, where α is 100,000 to 400,000 cm⁻¹.", "The cells that have a spectrum have a mean density of 5.516 g/cm³.", "The index depends on the place and the shape of its cut. With a linear ramp from 0.2 eV below the cut to 0.2 eV above it, in place of the cap, it would be 3.931."]}, "run_times": ["melt and quench on a learned NEP in LAMMPS, and an anneal on PET-MAD-S 1.6, of which only 4 hot melts are used here, 6 runs (97 to 103 atoms): 944 to 1,308 s each on 4 vCPUs (AMD EPYC).", "r²SCAN+rVV10 dynamics in the DFT code, for one of a quench's four stages, 16 runs (97 to 103 atoms): 180 to 279 s each on one H100.", "r²SCAN+rVV10 relaxation, 4 runs (97 to 103 atoms): 121 to 249 s each on 8 vCPUs (Intel Xeon).", "r²SCAN optical spectrum and HSE06 levels in the DFT code, 4 runs (97 to 103 atoms): 135 to 244 s each on 16 vCPUs (AMD EPYC).", "r²SCAN+rVV10 elastic constants in the DFT code, with the ions' moves proposed by the learned potential PET-MAD-S 1.6, 4 runs (97 to 103 atoms): 200 to 262 s each on 16 vCPUs (AMD EPYC, Intel Xeon).", "r²SCAN response to a field in the DFT code, 2 runs (97 to 103 atoms): 24 to 29 s each on one H100.", "r²SCAN+rVV10 force constants in the DFT code, along moves proposed by the learned potential PET-MAD-S 1.6, 2 runs (97 to 103 atoms): 130 to 174 s each on 16 vCPUs (AMD EPYC, Intel Xeon)."]}